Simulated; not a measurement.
{"material": "amorphous Ge₃₁S₃₆Se₃₃", "family": "infrared chalcogenide glasses", "design": {"base": "Se", "second": "Ge", "second_percent": 31, "third": "S", "third_percent": 36, "fourth": null, "fourth_percent": 0}, "nominal_atomic_percent": {"Ge": 31.0, "S": 36.0, "Se": 33.0}, "method": "A learned potential (a NEP) cooled 6 melts of about 100 atoms (starting temperature 1200 K) at 0.7 K/ps, under 0.3 GPa, and another, PET-MAD, annealed them. r²SCAN+rVV10 then relaxed each glass's atoms and volume at 0 K. The melts were cooled under a load, which was chosen to bring six trial glasses near their measured densities. So fast a quench leaves more disorder than a real glass has, and the composition may really crystallise or unmix. VASP then calculated the cells in r²SCAN+rVV10 at one k-point, without spin. A cell counts as relaxed if no force is over 0.15 eV/Å. A learned potential proposes how the ions follow a strain or a field, and directions in which it slides are pinned. That can leave one cell's modulus a fifth too high. The moduli are Voigt's averages, an upper bound. Neighbours are counted within 0.4 Å of the sum of their covalent radii but not across four-membered rings, and their means are over the atoms. The mean bond length averages each kind of bond's median. The formation energy is from the elements' crystals and molecules, whose runs had their own cutoff and k-meshes, with no correction. The electrons' responses are plain r²SCAN's. The spectrum is of independent electrons on a finer mesh, with the empty bands raised by HSE06's shift. Tauc's line is fitted where α is 100,000 to 400,000 per cm. The index is at 1550 nm, from that spectrum alone. The index leaves out the defects' absorption, below the Tauc gap or under 0.25 eV in r²SCAN. A nearly gapless cell's index can be a fifth from the others'.", "check_against_measurements": {"summary": "Against measurements on chalcogenide films and glasses, this method's mean error, and its root-mean-square error in a change, were: density 3% low and 4% (32 cases, and 1 with no value); Young's modulus 14% low and 20% (32 cases); index 7% high and 11% (18 cases); dielectric constant κ 4% high and 24% (8 cases, and 2 with no value); Tauc gap 22% low and 29% (27 cases). Over amorphous materials of all sorts, they were 1% high and 2% for 50 bond lengths, and 1% high and 13% for 53 coordination numbers. Between like materials the Tauc gap did no better than predicting no change. There were too few cases to judge dielectric constant κ. No formation energy or thermal conductivity was compared.", "properties": {"density": {"bar": "met", "least_change_taken_as_resolved": "10%"}, "Young's modulus": {"bar": "missed, with an error in a change of 20%, against a bar of 13% and 44% for predicting no change", "least_change_taken_as_resolved": "22%"}, "refractive index": {"bar": "missed, with an error in a change of 11%, against a bar of 3.5% and 22% for predicting no change", "least_change_taken_as_resolved": "13%"}, "mean bond length": {"bar": "missed, with an error in a change of 2.7% among films, against a bar of 2% and 22% for predicting no change", "least_change_taken_as_resolved": "4%"}, "mean coordination number": {"bar": "missed, with an error in a change of 13% (15% among films), against a bar of 10% and 69% for predicting no change", "least_change_taken_as_resolved": "17%"}}, "failed": {"Tauc gap, between like materials": "an error in a change of 29%, against a bar of 9% and 24% for predicting no change"}}, "remarks": ["Tauc's line is fitted to the cells' mean r²SCAN spectrum of independent electrons, raised by that much, where α is 100,000 to 400,000 cm⁻¹."], "density_g_per_cm3": {"mean": 3.321, "standard_error": 0.047, "cells": 6}, "youngs_modulus_gpa": {"mean": 14.566, "standard_error": 1.212, "cells": 6}, "refractive_index": {"mean": 2.208, "standard_error": 0.03, "cells": 4}, "static_dielectric_constant": {"mean": 6.703, "standard_error": 0.387, "cells": 3}, "tauc_gap_ev": {"mean": 1.667, "standard_error": 0.06, "cells": 4}, "mean_coordination": {"mean": 2.62, "standard_error": 0.0, "cells": 6}, "mean_bond_length_angstrom": {"mean": 2.298, "standard_error": 0.001, "cells": 6}, "formation_energy_ev_per_atom": {"mean": -0.231, "standard_error": 0.004, "cells": 6}, "reuss_lower_bound_on_youngs_modulus_gpa": 11.77, "neighbours": {"Ge": {"S": {"number": 2.172, "median_distance_angstrom": 2.238}, "Se": {"number": 1.801, "median_distance_angstrom": 2.375}}, "S": {"Ge": {"number": 1.87, "median_distance_angstrom": 2.238}, "S": {"number": 0.056, "median_distance_angstrom": 2.051}, "Se": {"number": 0.074, "median_distance_angstrom": 2.199}}, "Se": {"Ge": {"number": 1.692, "median_distance_angstrom": 2.375}, "S": {"number": 0.081, "median_distance_angstrom": 2.199}, "Se": {"number": 0.242, "median_distance_angstrom": 2.347}}}, "spectrum": {"note": "Near and below the gap it includes the defect states that so fast a quench leaves.", "photon_energy_ev": [0.7, 1.2, 1.7, 2.2, 2.7, 3.2, 3.7, 4.2, 4.7], "epsilon_2": [0.0, 0.0, 0.001, 0.227, 0.649, 2.054, 3.47, 4.074, 3.795]}, "notes_on_the_results": {"remarks": ["Cell 3 gave no response to a field. Its Born charges missed their sum rule by over 0.1 e an atom, as a stalled run's can, and it is left out.", "HSE06's highest filled and lowest empty levels at Γ, which may be a defect's, lie 1.95, 2.36, 1.32, 2.59 eV apart in the cells. It puts the six levels on each side of the gap 0.66 eV further apart, on average, than r²SCAN does.", "The cells' own indices are 2.280, 2.232, 2.164, 2.153, and those cells' mean density is 3.323 g/cm³."]}, "run_times": ["melt and quench on a learned NEP in LAMMPS, and an anneal on PET-MAD-S 1.6, 6 runs (100 atoms): 1,462 to 1,557 s each on 4 vCPUs (AMD EPYC).", "r²SCAN+rVV10 relaxation in VASP, 6 runs (100 atoms): 245 to 1,588 s each on 16 vCPUs (AMD EPYC, Intel Xeon).", "r²SCAN response to a field in VASP, 4 runs (100 atoms): 1,037 to 2,766 s each on 16 vCPUs (AMD EPYC, Intel Xeon).", "r²SCAN+rVV10 force constants in VASP, 3 runs (100 atoms): 612 to 653 s each on 16 vCPUs (AMD EPYC, Intel Xeon).", "r²SCAN+rVV10 elastic constants in VASP, 6 runs (100 atoms): 844 to 1,709 s each on 16 vCPUs (AMD EPYC, Intel Xeon).", "HSE06 levels in VASP, 4 runs (100 atoms): 148 to 227 s each on 16 vCPUs (AMD EPYC, Intel Xeon).", "r²SCAN optical spectrum in VASP, 4 runs (100 atoms): 625 to 1,008 s each on 16 vCPUs (AMD EPYC, Intel Xeon)."]}